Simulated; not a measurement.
{"formula": "Cs2KCl3", "space_group": "P-3m1", "property": "spin–orbit splittings at the band edges", "method": {"name": "r²SCAN with spin–orbit coupling", "program": "dft", "known_error": "In our tests on 11 semiconductors with no atom heavier than tellurium, r²SCAN's split-off energies were typically 5% under the measured ones (in Carrier and Wei, arXiv:cond-mat/0403409), while its gaps are usually too narrow, and its spin splittings have had only one test against measurement (Sakano et al., arXiv:1205.3005)."}, "notes": ["The bands, and so the gap, were made self-consistent with spin–orbit coupling, with no atom moved.", "The crystal has an inversion, which with time reversal keeps every level twofold, so no band's spins are split.", "The remaining notes are on the crystal's structure and ground state.", "The gap of a halide in r²SCAN+rVV10 is typically 25 to 35% too narrow, by our tests."], "caution": "Some of these results are doubtful; see the notes after them.", "structure": {"cell": {"a": 4.689, "c": 11.783}, "sites": [["Cs", "2d", "1/3", "2/3", 0.3207], ["K", "1a", 0, 0, 0], ["Cl", "1b", 0, 0, 0.5], ["Cl", "2d", "1/3", "2/3", 0.8589]], "relaxed_in": "r²SCAN+rVV10", "starting_structure": "a calculated one from the Open Quantum Materials Database"}, "values": {"r²SCAN_gap_without_the_coupling_eV": 5.6, "r²SCAN_gap_with_the_coupling_eV": 5.57, "valence_top_at": "Γ", "conduction_bottom_at": "Γ", "valence_spin_splitting_meV": 0, "valence_spin_splitting_coefficient_α_eV_Å": 0, "conduction_spin_splitting_meV": 0, "conduction_spin_splitting_coefficient_α_eV_Å": 0}, "ground_state": {"method": "r²SCAN+rVV10", "program": "dft", "energy_above_hull_meV_per_atom": 37, "magnetic_order": "none"}, "notes_on_the_results": {"notes": ["Without the coupling, the valence edge at Γ has three levels within 45 meV. With it, the second pair of levels there lies 37 meV lower than the first, and the third 171 meV lower. The closest fit to one threefold level has a split-off energy of 148 meV. That doesn't count as a value, since without the coupling another level lies only 266 meV beyond them, and may be among those pairs.", "Without the coupling, the conduction edge isn't a threefold level that lies clear of the other bands, so it gets no split-off energy.", "The remaining notes are on the crystal's structure and ground state.", "Learned potentials relaxed some other structures of this formula and put them higher, and DFT didn't calculate them, so one may still be lower."]}, "run_times": {"this_property": ["r²SCAN single point, 2 runs (6 atoms): 5 s (50 k-points) and 7 s (243 k-points) on 4 vCPUs (Intel Xeon).", "r²SCAN single point with band energies, 2 runs (6 atoms, 50 k-points): 6 s (bands at 14 k-points) and 11 s (bands at 51 k-points) on 4 vCPUs (Intel Xeon).", "r²SCAN+SOC single point with band energies (6 atoms, 50 k-points, with a search for the band edges over many further k-points): 5 s on 16 vCPUs (Intel Xeon).", "Together these used 3.3 vCPU-minutes."]}}